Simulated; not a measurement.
{"formula": "BeZnGe2As4", "space_group": "I-4", "property": "Seebeck coefficient against doping and temperature", "of": {"carriers": "holes"}, "method": {"name": "Boltzmann equation at a constant relaxation time, on r²SCAN's bands with spin–orbit coupling", "program": "The DFT code and BoltzTraP2 26.3.1", "known_error": "In our tests on 18 doped crystals with gaps under 1 eV in r²SCAN, it missed 76 measured coefficients by 24 μV/K in the median, and nine in ten by under 100."}, "notes": ["BoltzTraP2 interpolated the bands from 454 k-points that symmetry leaves distinct, and misses further points near the edges by about 1 meV.", "Each mass is that of one parabolic band with as many holes and the same conductivity or Seebeck coefficient. Those are of the holes alone, and count the undoped crystal's own among them.", "The values without an axis are for grains of all orientations side by side.", "While one sign of carrier conducts, the coefficient depends on how the relaxation time changes with energy, and not on its length. The second set of values has scattering in proportion to the density of states, which in doped crystals missed measurements by more, nearly always falling short, and sometimes had the wrong sign.", "Doping only moves the Fermi level in the static crystal's bands, which is crude at 10²¹ per cm³. Phonon drag and polarons are left out, and whether the crystal can be so doped or so heated isn't calculated."], "caution": "Some of these results are doubtful; see the notes after them.", "values": {"net_doping_per_cm3": [1e+18, 1e+19, 1e+20, 1e+21], "seebeck_coefficient_microvolt_per_K": {"300 K": [428, 242, 100, 37], "600 K": [549, 354, 181, 71], "900 K": [471, 424, 242, 102]}, "seebeck_coefficient_with_scattering_by_density_of_states_microvolt_per_K": {"300 K": [316, 154, 48, 16], "600 K": [449, 259, 104, 32], "900 K": [335, 326, 154, 49]}, "seebeck_coefficient_by_axis_microvolt_per_K": {"a": {"300 K": [425, 240, 100, 37], "600 K": [548, 353, 181, 71], "900 K": [457, 424, 241, 102]}, "c": {"300 K": [432, 244, 100, 37], "600 K": [550, 356, 182, 71], "900 K": [500, 426, 243, 103]}}, "conductivity_over_relaxation_time_1e18_per_ohm_m_s": {"300 K": [0.074, 0.73, 6.8, 60], "600 K": [0.069, 0.68, 6.6, 59], "900 K": [0.08, 0.65, 6.3, 58]}, "conductivity_over_relaxation_time_by_axis_1e18_per_ohm_m_s": {"a": {"300 K": [0.076, 0.74, 6.9, 60], "600 K": [0.07, 0.69, 6.6, 60], "900 K": [0.082, 0.66, 6.4, 58]}, "c": {"300 K": [0.07, 0.7, 6.6, 59], "600 K": [0.066, 0.66, 6.4, 58], "900 K": [0.076, 0.63, 6.2, 57]}}, "undoped_seebeck_coefficient_microvolt_per_K": {"600 K": -128, "900 K": -62}, "undoped_seebeck_coefficient_with_scattering_by_density_of_states_microvolt_per_K": {"600 K": -317, "900 K": -163}, "undoped_seebeck_coefficient_by_axis_microvolt_per_K": {"a": {"600 K": -169, "900 K": -97}, "c": {"600 K": -28, "900 K": 24}}, "undoped_conductivity_over_relaxation_time_1e18_per_ohm_m_s": {"600 K": 0.0016, "900 K": 0.048}, "undoped_conductivity_over_relaxation_time_by_axis_1e18_per_ohm_m_s": {"a": {"600 K": 0.0017, "900 K": 0.052}, "c": {"600 K": 0.0014, "900 K": 0.042}}, "undoped_carriers_of_each_sign_per_cm3": {"600 K": 9900000000000000.0, "900 K": 3.4e+17}, "fermi_level_below_the_valence_band_top_eV": {"300 K": [-0.05, 0.02, 0.13, 0.39], "600 K": [-0.17, -0.05, 0.1, 0.39], "900 K": [-0.32, -0.15, 0.05, 0.37]}, "conductivity_mass_in_electron_masses": {"300 K": [0.38, 0.39, 0.42, 0.47], "600 K": [0.41, 0.41, 0.43, 0.48], "900 K": [0.43, 0.43, 0.44, 0.49]}, "seebeck_mass_in_electron_masses": {"300 K": [0.6, 0.63, 0.78, 1.2], "600 K": [0.77, 0.78, 0.88, 1.2], "900 K": [0.91, 0.92, 0.98, 1.2]}, "highest_power_factor_over_relaxation_time_1e10_W_per_m_K2_s": {"300 K": 8.4, "600 K": 30, "900 K": 61}, "doping_at_that_power_factor_per_cm3": {"300 K": 7e+20, "600 K": 8e+20, "900 K": 1e+21}, "seebeck_coefficient_at_that_power_factor_microvolt_per_K": {"300 K": 46, "600 K": 81, "900 K": 102}, "with_a_coefficient_of_at_least_100_microvolt_per_K": {"highest_power_factor_over_relaxation_time_1e10_W_per_m_K2_s": {"300 K": 6.8, "600 K": 29}, "doping_at_that_power_factor_per_cm3": {"300 K": 1e+20, "600 K": 5e+20}, "seebeck_coefficient_at_that_power_factor_microvolt_per_K": {"300 K": 100, "600 K": 101}}, "gap_of_these_bands_eV": 0.81}, "structure": {"cell": {"a": 5.53, "c": 11.049}, "sites": [["Be", "2a", 0, 0, 0], ["Zn", "2c", 0, 0.5, 0.25], ["Ge", "2b", 0, 0, 0.5], ["Ge", "2d", 0, 0.5, 0.75], ["As", "8g", 0.2363, 0.2369, 0.12]], "relaxed_in": "r²SCAN", "starting_structure": "a calculated one from the Open Quantum Materials Database"}, "ground_state": {"method": "r²SCAN", "program": "dft", "energy_above_hull_meV_per_atom": 9, "magnetic_order": "none"}, "notes_on_the_results": {"notes": ["The undoped crystal's own electrons and holes change the coefficient by 10 μV/K or more up to 10¹⁸ per cm³ at 900 K, and the second set's often at heavier doping and lower temperature too. Those values hang on the gap, and on giving electrons and holes the same relaxation time. r²SCAN usually makes a gap too narrow. HSE06 gives these bands a gap of 1.20 eV.", "The bands have a gap of 0.81 eV, against a gap of 0.91 eV without spin–orbit coupling.", "Within 0.3 eV of their top, the valence bands have maxima at Γ (one valley) and at Γ (one valley, 0.03 eV lower).", "The undoped values hang on the gap, and the coefficient above all on the assumption that electrons and holes have the same relaxation time. At 600 K they hold only for a perfect crystal, since a real one's defects can outnumber so few carriers. At 300 K the gap is too wide for the sums to give them.", "The highest power factor is sought among the dopings of 10¹⁷ to 10²¹ per cm³ that give the coefficient the carriers' own sign, and leave the Fermi level within 0.5 eV of the gap. At 900 K it is still rising at one of those limits. At 300 and 600 K its coefficient is under 100 μV/K in size, so the carriers' own conduction of heat would leave a poor thermoelectric.", "The remaining notes are on the crystal's structure and ground state.", "At its size, the gap in r²SCAN is typically 20 to 40% too narrow, by our tests, and can be under half the real one."]}, "run_times": {"this_property": ["r²SCAN+SOC single point with band energies, 4 runs (8 atoms, 4×4×4 k-mesh): from 11 s (bands at 24 k-points) to 1.8 min (bands at 240 k-points) on 16 vCPUs (AMD EPYC), summing to 2.9 min.", "BoltzTraP2, band interpolation and Boltzmann transport (8 atoms, 14 bands, 454 irreducible k-points): 27 s on 4 vCPUs (AMD EPYC).", "BoltzTraP2, band interpolation and search for valleys (8 atoms, 14 bands, 454 irreducible k-points): 28 s on 4 vCPUs (AMD EPYC).", "Together these used 51 vCPU-minutes."]}}